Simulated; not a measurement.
{"formula": "SnReF6", "space_group": "Fm-3m", "property": "refractive index and optical absorption", "method": {"name": "r²SCAN by independent particles, moved to HSE06's gap, without excitons, local fields, phonons or spin–orbit coupling", "program": "dft", "known_error": "We have no test on magnets, and in our tests on 54 other crystals with direct gaps over 1.2 eV, it missed the refractive index measured below the gap by 3% on average."}, "notes": ["In a magnet one shift for all transitions is crude, and those within an ion's own shell, which colour many such crystals, are missing. If p, d or f levels of Re form a band edge, spin–orbit coupling mixes them, which can brighten a weak or forbidden transition, though not one that parity forbids.", "Spin–orbit coupling, which is left out, may change the gap and this spectrum.", "The onsets share the error of HSE06's gap. In our one test on a magnet of a 4d or 5d metal HSE06's gap was about 2 eV wider than the measured one, and in 44 magnetic insulators of 3d metals it missed by 0.7 eV on average.", "The remaining notes are on the crystal's structure and ground state.", "With spin–orbit coupling a gap in r²SCAN is usually too narrow, so it needn't be nearer the real one than the gap without.", "The magnetic orders were compared without spin–orbit coupling, which is strong on Re, and can change which is lowest.", "r²SCAN can choose the wrong magnetic order, or give one to a crystal that really has none."], "caution": "Some of these results are doubtful; see the notes after them.", "structure": {"cell": {"a": 8.679}, "sites": [["Sn", "4a", 0, 0, 0], ["Re", "4b", 0.5, 0.5, 0.5], ["F", "24e", 0.2739, 0, 0]], "relaxed_in": "r²SCAN", "starting_structure": "a calculated one, made by putting other elements into a structure from the Materials Project or the Crystallography Open Database and relaxing it with the learned potential PET-OMat"}, "values": {"refractive_index_at_long_wavelengths": 1.58, "electronic_permittivity": 2.48, "refractive_index_at_589_nm": 1.6, "abbe_number": 32, "onset_of_direct_absorption_at_1_per_μm_eV": 4.22, "onset_above_band_gap_eV": 0.09, "onset_of_direct_absorption_at_10_per_μm_eV": 6.36, "direct_absorption_at_589_nm_per_μm": 0, "efficiency_of_an_ideal_solar_cell_0.5_μm_thick_by_direct_absorption_percent": 0.0}, "ground_state": {"method": "r²SCAN", "program": "dft", "energy_above_hull_meV_per_atom": 68, "magnetic_order": "antiferromagnetic"}, "notes_on_the_results": {"notes": ["Every transition is moved up by 1.46 eV, which makes the least direct gap 4.17 eV, as in HSE06. The band gap in HSE06 is 4.13 eV, and without phonons nothing is absorbed between the two.", "The transition across r²SCAN's least direct gap is forbidden or nearly so: its Kane energy 2|p|²/m is under 0.01 eV. The first transition at that point whose mean Kane energy is 1 eV or more lies 2.17 eV higher.", "The polarisations' onsets lie close together: their spread, from where one reaches 1 per μm to where all do, is 0.04 eV.", "Up to 11 eV, the mean ε₂, smoothed by 0.1 eV, has peaks of 0.30 at 5.7 eV, 5.6 at 6.9 eV and 4.4 at 8.6 eV.", "The order of its spins splits polarisations that the given structure makes alike, so the spread of the onsets is unsure, and the birefringence may owe something to that order.", "The remaining notes are on the crystal's structure and ground state.", "Another structure of this formula, one built by analogy with a form of MnSnF₆, in space group R-3, lies 14 meV per atom below the crystal.", "Without a U, the gap in r²SCAN of a compound with moments on an open d shell can be several times too narrow."]}, "run_times": {"this_property": ["HSE06 single point with band energies (16 atoms, 25 k-points, bands at 3 k-points, spin-polarised): 27 s on 16 vCPUs (Intel Xeon).", "r²SCAN single point with independent-particle optics (16 atoms, 108 k-points, 144 bands, k·p interpolation between the k-points, spin-polarised): 2.5 min on 4 vCPUs (Intel Xeon).", "r²SCAN single point with independent-particle optics (16 atoms, 108 k-points, 1 k-point for the optics, 40 empty bands, spin-polarised): 74 s on 4 vCPUs (Intel Xeon).", "Together these used 22 vCPU-minutes."]}}